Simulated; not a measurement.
{"formula": "MgMn5Ti(PO4)6", "space_group": "P1", "property": "electric field gradients and quadrupole couplings", "method": {"name": "r²SCAN+U (U = 1.7 eV on Mn and 1.4 eV on Ti)", "program": "dft", "known_error": "In our tests on 74 crystals, none a known magnet or with a U, 83 quadrupole couplings lay typically 10% from the measured ones, but small ones can be far off, and in four salts with nearly degenerate d orbitals Fe's Mössbauer splittings were mostly 1.6 to 3 times too large."}, "notes": ["The gradients are for atoms at rest. Vzz is the tensor's principal value of largest size. A coupling is the size of eQVzz/h, for the isotope's tabulated quadrupole moment Q (Stone, IAEA, INDC(NDS)-0833, 2021). A site's number counts its element's sites in the structure's order.", "The gradients are those of the magnetic state, whose order, uneven filling of the orbitals or slight distortion can give a site a gradient or an asymmetry that the structure's symmetry forbids. Where it makes a site's atoms differ, the largest is given. An NQR line leaves out the hyperfine field of that order, which would split it.", "The remaining notes are on the crystal's structure and ground state.", "In our tests on oxides of divalent Mn or Ni, the gap in r²SCAN with a U was mostly too narrow, by up to 1.8 eV.", "r²SCAN+U can choose the wrong magnetic order, or give one to a crystal that really has none."], "caution": "Some of these results are doubtful; see the notes after them.", "structure": {"cell": {"a": 8.596, "b": 8.631, "c": 8.666, "alpha": 88.29, "beta": 60.31, "gamma": 60.25}, "sites": [["Mg", "1a", -0.001, 0.0019, 0.001], ["Mn", "1a", 0.1957, 0.3957, 0.1867], ["Mn", "1a", 0.2353, 0.8692, 0.6374], ["Mn", "1a", 0.4833, 0.2531, 0.7599], ["Mn", "1a", 0.5134, 0.7344, 0.2246], ["Mn", "1a", 0.7454, 0.1202, 0.3632], ["Ti", "1a", 0.7975, 0.5944, 0.7955], ["P", "1a", 0.284, 0.4959, 0.4853], ["P", "1a", 0.2971, 0.6963, 0.9955], ["P", "1a", 0.6958, 0.788, 0.4967], ["P", "1a", 0.7145, 0.9888, 0.9762], ["P", "1a", 0.9932, 0.2089, 0.5046], ["P", "1a", 0.9968, 0.2991, 0.9996], ["O", "1a", 0.0481, 0.5894, 0.6527], ["O", "1a", 0.0846, 0.2602, 0.3261], ["O", "1a", 0.0928, 0.8635, 0.16], ["O", "1a", 0.1192, 0.1342, 0.8333], ["O", "1a", 0.1656, 0.3202, 0.9983], ["O", "1a", 0.182, 0.0132, 0.4733], ["O", "1a", 0.2924, 0.7513, 0.824], ["O", "1a", 0.3142, 0.5106, 0.9935], ["O", "1a", 0.3161, 0.4039, 0.3156], ["O", "1a", 0.3324, 0.6469, 0.4407], ["O", "1a", 0.4255, 0.3542, 0.5444], ["O", "1a", 0.491, 0.6672, 0.9933], ["O", "1a", 0.5241, 0.7957, 0.4686], ["O", "1a", 0.5415, 0.1494, 0.961], ["O", "1a", 0.6388, 0.9845, 0.5495], ["O", "1a", 0.679, 0.7121, 0.6642], ["O", "1a", 0.6878, 0.8234, 0.9817], ["O", "1a", 0.7129, 0.0325, 0.1472], ["O", "1a", 0.8004, 0.2034, 0.5501], ["O", "1a", 0.8341, 0.4883, 0.9963], ["O", "1a", 0.87, 0.2515, 0.169], ["O", "1a", 0.9087, 0.6571, 0.3202], ["O", "1a", 0.9158, 0.3525, 0.6706], ["O", "1a", 0.9401, 0.9398, 0.8111]], "relaxed_in": "r²SCAN+U (U = 1.7 eV on Mn and 1.4 eV on Ti)", "starting_structure": "a calculated one from the Materials Project"}, "values": {"sites": {"Mg": {"Vzz_1e21_V_per_m2": -0.89, "asymmetry": 0.05, "isotope": "25Mg", "quadrupole_coupling_size_MHz": 4.28, "highest_NQR_line_MHz": 1.28}, "Mn1": {"Vzz_1e21_V_per_m2": -6.15, "asymmetry": 0.17, "Vzz_axis": "towards a neighbouring O", "isotope": "55Mn", "quadrupole_coupling_size_MHz": 49.1, "highest_NQR_line_MHz": 14.6}, "Mn2": {"Vzz_1e21_V_per_m2": -5.23, "asymmetry": 0.52, "Vzz_axis": "towards a neighbouring O", "isotope": "55Mn", "quadrupole_coupling_size_MHz": 41.7, "highest_NQR_line_MHz": 12.0}, "Mn3": {"Vzz_1e21_V_per_m2": -3.95, "asymmetry": 0.86, "Vzz_axis": "at 17° to its shortest bond (to O)", "isotope": "55Mn", "quadrupole_coupling_size_MHz": 31.5, "highest_NQR_line_MHz": 8.52}, "Mn4": {"Vzz_1e21_V_per_m2": -4.4, "asymmetry": 0.79, "Vzz_axis": "at 35° to its shortest bond (to O)", "isotope": "55Mn", "quadrupole_coupling_size_MHz": 35.1, "highest_NQR_line_MHz": 9.6}, "Mn5": {"Vzz_1e21_V_per_m2": -2.82, "asymmetry": 0.45, "Vzz_axis": "towards a neighbouring O", "isotope": "55Mn", "quadrupole_coupling_size_MHz": 22.5, "highest_NQR_line_MHz": 6.51}, "Ti": {"Vzz_1e21_V_per_m2": -1.05, "asymmetry": 0.73, "isotope": "49Ti", "quadrupole_coupling_size_MHz": 6.25, "highest_NQR_line_MHz": 1.26}, "P1": {"Vzz_1e21_V_per_m2": 2.06, "asymmetry": 0.57}, "P2": {"Vzz_1e21_V_per_m2": 2.21, "asymmetry": 0.91}, "P3": {"Vzz_1e21_V_per_m2": -3.74, "asymmetry": 0.39}, "P4": {"Vzz_1e21_V_per_m2": 3.1, "asymmetry": 0.92}, "P5": {"Vzz_1e21_V_per_m2": -2.03, "asymmetry": 0.47}, "P6": {"Vzz_1e21_V_per_m2": 0.9, "asymmetry": 0.66}, "O1": {"Vzz_1e21_V_per_m2": 9.52, "asymmetry": 0.08, "isotope": "17O", "quadrupole_coupling_size_MHz": 5.89, "highest_NQR_line_MHz": 1.77}, "O2": {"Vzz_1e21_V_per_m2": 11.3, "asymmetry": 0.16, "isotope": "17O", "quadrupole_coupling_size_MHz": 7.01, "highest_NQR_line_MHz": 2.09}, "O3": {"Vzz_1e21_V_per_m2": 9.66, "asymmetry": 0.21, "isotope": "17O", "quadrupole_coupling_size_MHz": 5.98, "highest_NQR_line_MHz": 1.78}, "O4": {"Vzz_1e21_V_per_m2": 9.75, "asymmetry": 0.16, "isotope": "17O", "quadrupole_coupling_size_MHz": 6.03, "highest_NQR_line_MHz": 1.8}, "O5": {"Vzz_1e21_V_per_m2": 9.41, "asymmetry": 0.98, "isotope": "17O", "quadrupole_coupling_size_MHz": 5.83, "highest_NQR_line_MHz": 1.55}, "O6": {"Vzz_1e21_V_per_m2": 10.2, "asymmetry": 0.81, "isotope": "17O", "quadrupole_coupling_size_MHz": 6.32, "highest_NQR_line_MHz": 1.73}, "O7": {"Vzz_1e21_V_per_m2": 12.1, "asymmetry": 0.17, "isotope": "17O", "quadrupole_coupling_size_MHz": 7.48, "highest_NQR_line_MHz": 2.23}, "O8": {"Vzz_1e21_V_per_m2": 9.62, "asymmetry": 0.89, "isotope": "17O", "quadrupole_coupling_size_MHz": 5.95, "highest_NQR_line_MHz": 1.6}, "O9": {"Vzz_1e21_V_per_m2": 11.3, "asymmetry": 0.29, "isotope": "17O", "quadrupole_coupling_size_MHz": 6.97, "highest_NQR_line_MHz": 2.06}, "O10": {"Vzz_1e21_V_per_m2": 9.41, "asymmetry": 0.59, "isotope": "17O", "quadrupole_coupling_size_MHz": 5.83, "highest_NQR_line_MHz": 1.65}, "O11": {"Vzz_1e21_V_per_m2": 9.84, "asymmetry": 0.46, "isotope": "17O", "quadrupole_coupling_size_MHz": 6.09, "highest_NQR_line_MHz": 1.76}, "O12": {"Vzz_1e21_V_per_m2": 9.47, "asymmetry": 0.67, "isotope": "17O", "quadrupole_coupling_size_MHz": 5.86, "highest_NQR_line_MHz": 1.64}, "O13": {"Vzz_1e21_V_per_m2": 10.0, "asymmetry": 0.98, "isotope": "17O", "quadrupole_coupling_size_MHz": 6.2, "highest_NQR_line_MHz": 1.64}, "O14": {"Vzz_1e21_V_per_m2": 9.16, "asymmetry": 0.56, "isotope": "17O", "quadrupole_coupling_size_MHz": 5.67, "highest_NQR_line_MHz": 1.61}, "O15": {"Vzz_1e21_V_per_m2": 9.62, "asymmetry": 0.39, "isotope": "17O", "quadrupole_coupling_size_MHz": 5.95, "highest_NQR_line_MHz": 1.74}, "O16": {"Vzz_1e21_V_per_m2": 9.47, "asymmetry": 0.08, "isotope": "17O", "quadrupole_coupling_size_MHz": 5.86, "highest_NQR_line_MHz": 1.76}, "O17": {"Vzz_1e21_V_per_m2": 9.49, "asymmetry": 0.72, "isotope": "17O", "quadrupole_coupling_size_MHz": 5.87, "highest_NQR_line_MHz": 1.63}, "O18": {"Vzz_1e21_V_per_m2": 9.88, "asymmetry": 0.23, "isotope": "17O", "quadrupole_coupling_size_MHz": 6.11, "highest_NQR_line_MHz": 1.82}, "O19": {"Vzz_1e21_V_per_m2": 9.9, "asymmetry": 0.41, "isotope": "17O", "quadrupole_coupling_size_MHz": 6.13, "highest_NQR_line_MHz": 1.78}, "O20": {"Vzz_1e21_V_per_m2": 9.15, "asymmetry": 0.7, "isotope": "17O", "quadrupole_coupling_size_MHz": 5.66, "highest_NQR_line_MHz": 1.57}, "O21": {"Vzz_1e21_V_per_m2": 9.76, "asymmetry": 0.2, "isotope": "17O", "quadrupole_coupling_size_MHz": 6.04, "highest_NQR_line_MHz": 1.8}, "O22": {"Vzz_1e21_V_per_m2": 9.29, "asymmetry": 0.21, "isotope": "17O", "quadrupole_coupling_size_MHz": 5.75, "highest_NQR_line_MHz": 1.71}, "O23": {"Vzz_1e21_V_per_m2": 9.82, "asymmetry": 0.09, "isotope": "17O", "quadrupole_coupling_size_MHz": 6.08, "highest_NQR_line_MHz": 1.82}, "O24": {"Vzz_1e21_V_per_m2": 12.4, "asymmetry": 0.19, "isotope": "17O", "quadrupole_coupling_size_MHz": 7.68, "highest_NQR_line_MHz": 2.29}}}, "ground_state": {"method": "r²SCAN+U", "program": "dft", "energy_above_hull_meV_per_atom": 82, "magnetic_order": "ferrimagnetic", "kind_of_order_is_decided_in_this_method": false}, "notes_on_the_results": {"notes": ["By Löwdin's projections, Mn1's d orbitals hold 4.92 electrons, and dxy + dx²−y² − (dxz + dyz)/2 − dz² is −0.46, with z along the axis of Vzz; Mn2's d orbitals hold 4.96 electrons, and dxy + dx²−y² − (dxz + dyz)/2 − dz² is −0.42, with z along the axis of Vzz; Mn4's d orbitals hold 5.16 electrons, and dxy + dx²−y² − (dxz + dyz)/2 − dz² is −0.02, with z along the axis of Vzz. These counts move charge from anions to cations, so they compare only between sites with like neighbours, and to about 0.03 electron. A positive imbalance makes Vzz more positive, but uneven p orbitals, which aren't counted, often outweigh it.", "Where the asymmetry is near 1, Vzz's sign and axis say little.", "The remaining notes are on the crystal's structure and ground state.", "The magnetic order is undecided, since the lowest states are too close to rank with confidence.", "The electrons with a U may settle in several states, and this is the lowest that a search found in this cell."]}, "run_times": {"this_property": ["r²SCAN+U single point with electric field gradients (37 atoms, 90 k-points, spin-polarised): 4.4 min on 16 vCPUs (Intel Xeon).", "r²SCAN+U single point (37 atoms, 90 k-points, spin-polarised): 5.4 min on 16 vCPUs (Intel Xeon).", "Together these used 2.6 vCPU-hours."]}}